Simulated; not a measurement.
{"formula": "Sr2ZrGeO6", "space_group": "Fm-3m", "property": "Seebeck coefficient against doping and temperature", "of": {"carriers": "electrons"}, "method": {"name": "Boltzmann equation at a constant relaxation time, on HSE06's bands with spin–orbit coupling, as our own script fitted them to its levels and r²SCAN's", "program": "The DFT code and BoltzTraP2 26.3.1", "known_error": "In our only tests with gaps over 1 eV in r²SCAN, on three oxides and TiCoSb, whose gaps reach 2.2 eV, it fell short of all 14 measured coefficients, typically by a third."}, "notes": ["BoltzTraP2 interpolated the bands from 61 k-points that symmetry leaves distinct, and misses further points near the edges by about 1 meV.", "Each mass is that of one parabolic band with as many electrons and the same conductivity or Seebeck coefficient.", "While one sign of carrier conducts, the coefficient depends on how the relaxation time changes with energy, and not on its length. The second set of values has scattering in proportion to the density of states, which in doped crystals missed measurements by more, nearly always falling short, and sometimes had the wrong sign.", "Doping only moves the Fermi level in the static crystal's bands, which is crude at 10²¹ per cm³. Phonon drag and polarons are left out, and whether the crystal can be so doped or so heated isn't calculated.", "The remaining notes are on the crystal's structure and ground state.", "The gap in r²SCAN is typically 20 to 30% too narrow, by our tests."], "caution": "Some of these results are doubtful; see the notes after them.", "structure": {"cell": {"a": 7.925}, "sites": [["Sr", "8c", 0.25, 0.25, 0.25], ["Zr", "4a", 0, 0, 0], ["Ge", "4b", 0.5, 0.5, 0.5], ["O", "24e", 0.2611, 0, 0]], "relaxed_in": "r²SCAN", "starting_structure": "a calculated one from the Materials Project"}, "values": {"net_doping_per_cm3": [1e+18, 1e+19, 1e+20, 1e+21], "seebeck_coefficient_microvolt_per_K": {"300 K": [-575, -379, -196, -70], "600 K": [-685, -487, -294, -128], "900 K": [-749, -551, -355, -176]}, "seebeck_coefficient_with_scattering_by_density_of_states_microvolt_per_K": {"300 K": [-504, -308, -133, -36], "600 K": [-609, -412, -221, -72], "900 K": [-670, -472, -278, -106]}, "conductivity_over_relaxation_time_1e18_per_ohm_m_s": {"300 K": [0.025, 0.25, 2.5, 22], "600 K": [0.023, 0.23, 2.3, 21], "900 K": [0.021, 0.21, 2.1, 20]}, "fermi_level_above_the_conduction_band_bottom_eV": {"300 K": [-0.1, -0.04, 0.03, 0.17], "600 K": [-0.27, -0.15, -0.03, 0.15], "900 K": [-0.47, -0.29, -0.11, 0.11]}, "conductivity_mass_in_electron_masses": {"300 K": [1.1, 1.1, 1.1, 1.3], "600 K": [1.2, 1.2, 1.2, 1.3], "900 K": [1.3, 1.3, 1.3, 1.4]}, "seebeck_mass_in_electron_masses": {"300 K": [1.9, 1.9, 2.0, 2.4], "600 K": [2.2, 2.2, 2.3, 2.5], "900 K": [2.4, 2.4, 2.4, 2.6]}, "highest_power_factor_over_relaxation_time_1e10_W_per_m_K2_s": {"300 K": 12, "600 K": 35, "900 K": 61}, "doping_at_that_power_factor_per_cm3": {"300 K": 5e+20, "600 K": 1e+21, "900 K": 1e+21}, "seebeck_coefficient_at_that_power_factor_microvolt_per_K": {"300 K": -105, "600 K": -128, "900 K": -176}, "gap_of_these_bands_eV": 5.9}, "ground_state": {"method": "r²SCAN", "program": "dft", "energy_above_hull_meV_per_atom": 5, "magnetic_order": "none"}, "notes_on_the_results": {"notes": ["The bands are r²SCAN's, corrected by a fit to HSE06's own levels at 38 k-points. Near the edges the fit misses a point that is left out of it by about 1 meV, on average.", "The bands have a gap of 5.90 eV, against a gap of 4.81 eV in r²SCAN with spin–orbit coupling.", "Within 0.3 eV of their bottom, the conduction bands have minima at Γ (one valley, shared by 2 bands) and at Γ (one valley, 0.07 eV higher).", "The highest power factor is sought among the dopings of 10¹⁷ to 10²¹ per cm³ that give the coefficient the carriers' own sign, and leave the Fermi level within 0.5 eV of the gap. At 600 and 900 K it is still rising at one of those limits."]}, "run_times": {"this_property": ["r²SCAN+SOC single point with band energies, 4 runs (10 atoms, 4×4×4 k-mesh): from 8 s (bands at 2 k-points) to 25 s (bands at 20 k-points) on 4 vCPUs (Intel Xeon), summing to 61 s.", "r²SCAN+SOC single point with band energies (10 atoms, 4×4×4 k-mesh, bands at 63 k-points): 8 s on 16 vCPUs (AMD EPYC).", "Gaussian-process model of a hybrid's correction to the bands, 3 runs: 1 to 2 s each on 4 vCPUs (AMD EPYC), summing to 4 s.", "HSE06+SOC single point with band energies, 2 runs (10 atoms, 4×4×4 k-mesh, light settings): 61 s (bands at 12 k-points) and 79 s (bands at 18 k-points) on 16 vCPUs (Intel Xeon).", "BoltzTraP2, band interpolation and Boltzmann transport (10 atoms, 12 bands, 61 irreducible k-points): 6 s on 4 vCPUs (AMD EPYC).", "BoltzTraP2, band interpolation and search for valleys (10 atoms, 12 bands, 61 irreducible k-points): 3 s on 4 vCPUs (AMD EPYC).", "Together these used 44 vCPU-minutes."]}}